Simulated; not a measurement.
{"formula": "Mg2ZnMnO4", "space_group": "I-42m", "property": "orbital make-up of the electronic states", "method": {"name": "r²SCAN+U (U = 1.7 eV on Mn), with Löwdin's projections of the states", "program": "our DFT code", "known_error": "In our tests on eleven compounds of Cr to Ni, VASP's U, which acts on other orbitals than our DFT code's, gave the d states 1 to 9 points more of the valence edge, in one made the lowest empty state another band's, and moved the d states' centre up by up to 0.4 eV and the anion's p down by up to 0.6 in the five where those were compared, while another choice of orbitals often changes a share by 10 to 60% of itself."}, "notes": ["Our DFT code projects the states on free atoms' orbitals, made orthogonal by Löwdin's method, and our own script averages over energy, so counts and shares are approximate.", "A shell's centre is the mean energy of the middle 80% of its filled states, over all its element's atoms, and its marks are the means around their 10% and 90% points. Its count includes its share of the bonds, so a formally empty shell has one too.", "What a shell has below the lowest energy that is counted, as in the 2s bands of N, O and F, is left out, so its count can be short.", "In our tests against measurement (in arXiv:1505.05245 and arXiv:2007.11150), r²SCAN put the d states of Zn and Cd 1.6 to 3.2 eV too high.", "Energies are from the valence-band top, and states are counted down to −12 eV, or −17 for Zn 3d. A shell may have gaps between its marks, so its centre is a mean and needn't be a level. Weight in a distant band can pull a mark far out, and the centre too.", "The U lowers the filled states of the shell that it acts on and raises the empty ones, so these figures depend on its size.", "The shares of the highest filled and the lowest empty state are means over any states that are degenerate with them. Those within 0.3 eV can differ, since a flatter band nearby can outweigh that state.", "The remaining notes are on the crystal's structure and ground state.", "In our tests on oxides of divalent Mn or Ni, the gap in r²SCAN with a U was mostly too narrow, by up to 1.8 eV.", "r²SCAN+U can choose the wrong magnetic order, or give one to a crystal that really has none."], "caution": "Some of these results are doubtful; see the notes after them.", "structure": {"cell": {"a": 4.617, "c": 9.164}, "sites": [["Mg", "4d", 0, 0.5, 0.25], ["Zn", "2a", 0, 0, 0], ["Mn", "2b", 0, 0, 0.5], ["O", "8i", 0.2429, 0.2429, 0.1294]], "relaxed_in": "r²SCAN+U (U = 1.7 eV on Mn)", "starting_structure": "a calculated one from the Alexandria database"}, "values": {"filled_shells": {"Zn 3d": {"electrons_per_atom": 9.9, "centre_eV": -5.08, "lower_mark_eV": -5.7, "upper_mark_eV": -2.5}, "Mn 3d": {"electrons_per_atom": 5.2, "centre_eV": -2.12, "lower_mark_eV": -4.5, "upper_mark_eV": -0.3}, "O 2p": {"electrons_per_atom": 5.4, "centre_eV": -3.09, "lower_mark_eV": -5.2, "upper_mark_eV": -1.2}}, "shares_within_0.3_eV_of_the_valence_band_top_percent": {"O 2p": 50, "Mn 3d": 44, "Zn 3d": 3, "the rest": 3}, "shares_within_0.3_eV_of_the_conduction_band_bottom_percent": {"O 2p": 6, "the rest": 94}, "shares_of_the_highest_filled_state_percent": {"O 2p": 54, "Mn 3d": 40, "Zn 3d": 4, "the rest": 2}, "shares_of_the_lowest_empty_state_percent": {"O 2p": 2, "the rest": 98}}, "ground_state": {"method": "r²SCAN+U", "program": "our DFT code", "energy_above_hull_meV_per_atom": 82, "magnetic_order": "antiferromagnetic"}, "notes_on_the_results": {"notes": ["The rest of the states lies in shells that aren't named, such as most elements' outer s, or in no orbital, as between the atoms. At the conduction-band bottom it is so large that the named shells are a poor description. Most metals' empty p shells aren't projected on, so their neighbours' counts and shares take in part of that weight."]}, "run_times": {"this_property": ["Our DFT code, r²SCAN+U single point with density of states (16 atoms, 100 k-points, 1,089-point k-mesh for the density of states, spin-polarised): 72 s on 16 vCPUs (AMD EPYC)."]}}